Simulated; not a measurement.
{"formula": "CsTlCo2Br8", "space_group": "P-1", "property": "magnetic ground state among collinear orders", "method": {"name": "r²SCAN+U+rVV10 (U = 2.3 eV on Co)", "program": "dft", "known_error": "On oxides and halides with a U in our tests, it told rightly whether a magnet has a net moment or is an antiferromagnet in 158 of 184, missed measured ordered moments by 0.3 μB on average, and gave an order to 10 of 11 that really have none. Its competing phases and elements may have used any of our builds. Put on one zero, their energies agreed within 0.13 meV per atom in nine of ten, but about one magnetic run in fifty ended in another state."}, "notes": ["The moments are spins alone, and a site's is that within a sphere whose radius is about 0.4 of its atom's shortest bond.", "A label such as Br3 counts that element's sites, in the structure's order.", "The values with spin–orbit coupling rest on a further run, with no atom moved and the spins started along c. All the others leave it out.", "In our tests on five chlorides and bromides, the gap in r²SCAN with a U was up to 1.5 eV too narrow.", "With a U, an order of the d orbitals can distort a crystal far more than it really does."], "caution": "Some of these results are doubtful; see the notes after them.", "values": {"magnetic_order": "antiferromagnetic", "kind_of_order_is_decided_in_this_method": true, "net_moment_μB_per_formula_unit": 0.0, "site_moments_μB": {"Co": [2.78, -2.78], "Br3": [0.16, -0.16], "Br1": [0.15, -0.15], "Br2": [0.15, -0.15], "Br4": [0.15, -0.15]}, "with_spin_orbit": {"sizes_of_spin_moments_μB": {"Co": 2.77, "Br": 0.15}}, "without_it_on_the_same_k_points": {"sizes_of_spin_moments_μB": {"Co": 2.78, "Br": 0.15}}, "list_of_orders": [{"order": "the ground state's order (spins opposed in none of the Co–Co pairs at 5.95 Å, none at 5.97 Å, all at 6.11 Å, half at 6.61 Å and none at 6.64 Å)", "energy_meV_per_magnetic_atom": -9.8}, {"order": "spins opposed in all of the Co–Co pairs at 5.95 Å, all at 5.97 Å, none at 6.11 Å, half at 6.61 Å and none at 6.64 Å", "energy_meV_per_magnetic_atom": -9.6}, {"order": "spins opposed in none of the Co–Co pairs at 5.95 Å, all at 5.97 Å, all at 6.11 Å, half at 6.61 Å and none at 6.64 Å", "energy_meV_per_magnetic_atom": -8.8}, {"order": "spins opposed in none of the Co–Co pairs at 5.95 Å, all at 5.97 Å, none at 6.11 Å, none at 6.61 Å and all at 6.64 Å", "energy_meV_per_magnetic_atom": -7.8}, {"order": "parallel spins", "energy_meV_per_magnetic_atom": 0}]}, "structure": {"cell": {"a": 6.858, "b": 6.975, "c": 10.481, "alpha": 71.64, "beta": 70.93, "gamma": 61.22}, "sites": [["Cs", "1a", 0, 0, 0], ["Tl", "1h", 0.5, 0.5, 0.5], ["Co", "2i", 0.2647, 0.2526, 0.23], ["Br", "2i", 0.0457, 0.437, 0.6919], ["Br", "2i", 0.1849, 0.9411, 0.3134], ["Br", "2i", 0.3324, 0.3376, 0.9921], ["Br", "2i", 0.4235, 0.837, 0.6839]], "relaxed_in": "r²SCAN+U+rVV10 (U = 2.3 eV on Co)", "starting_structure": "a calculated one from the Alexandria database"}, "ground_state": {"method": "r²SCAN+U+rVV10", "program": "dft", "energy_above_hull_meV_per_atom": 160}, "notes_on_the_results": {"notes": ["By their coarse meshes of k-points, the list's energies can be several meV off.", "The crystal's relaxation began in space group R-3 with 12 atoms in the primitive cell, and didn't keep that symmetry.", "Spins are parallel out to 5.97 Å, and opposed in all of the Co–Co pairs at 6.10 Å and in all at 6.58 Å. The spins form alternating (101) layers, 5.6 Å apart.", "This is the lowest state found from 17 collinear starts. The list's distances and energies, per Co, are from rougher runs with fewer k-points, on the structure relaxed from parallel spins. With the two compared states relaxed and with the full k-points, this state lies 10.1 meV per Co below parallel spins. The list leaves out further states, from −7.6 up.", "The electrons with a U may settle in several states, and this is the lowest that a search found in this cell. The orbitals with a U have less symmetry than the starting structure, and the atoms were free to follow. A run that starts from free atoms' orbitals, with high parallel spins, ends instead in a metal. That lies 35 meV per atom above the lowest state that a search of the orbitals finds, with both on a starting guess that a learned potential had relaxed and DFT hadn't."]}}